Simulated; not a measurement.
{"material": "amorphous SiO₂/largely crystalline HfO₂ with an oxide layer of Ra, at 3.6×10¹⁴ cations/cm²", "family": "thinner and thicker dipole layers between amorphous silica and largely crystalline hafnia", "design": {"dopant": "Ra", "codopant": null, "share": 50, "cations": 4}, "added_cations_1e14_per_cm2": {"Ra": 3.63}, "method": "Learned potentials made this structure. NEP89 quenched the two films, and PET-MAD relaxed them, and then, with every mass set to 25 u, melted the middle of the stack at 5000 K, held it at 3200 K for 4.5 ps, cooled it to 1400 K in 9 ps and then to 100 K, and relaxed it. r²SCAN at 500 eV (PAW, Γ point, dipole correction) then relaxed it for up to 12 steps, towards 0.12 eV/Å. Atoms tagged 0 stayed where the potentials put them, and those tagged 2 moved as one body. The undoped stacks' and crystalline oxides' values were calculated beforehand in the DFT code, with the same PAW files. A threshold shift is the vacuum step of a blank, which is the same stack with a layer of HfO₂, less this stack's. The blank's layer has as many cations as this one. What HSE06 adds to the blank is taken from a blank with eight. No cell was tested for whether bonds still join the silica to the hafnia.", "check_against_measurements": "At this dose the method failed its check. With La, Al and Y, mean shifts from the blank were 0.165 V off, where predicting no shift gives 0.166, though the three came out in the measured order. From the stack with no layer, which wasn't the check's zero, they were 0.05 V off. The measured values were interpolated or scaled from other doses, and the other elements and quantities are unchecked at this one. No measured shift was compared for Ra.", "limits": "There is no silicon channel, gate metal or fixed charge, and the layer was put at the interface by hand. The potentials have no explicit long-range electrostatics. PET-MAD's energies favour large dipoles more than r²SCAN's do, so it probably exaggerates differences between layers. The slab's free faces can set its gap. The melt's height is fixed by an assumed volume for each oxide, which the added thickness mostly repeats.", "note": "This is one small glass. Its step scatters from glass to glass by 0.6 to 1.2 V, depending on the layer, so only the mean of many is a prediction. A state's shares are as the DFT code divides it among the atoms, and another division would give other shares.", "zero_of_the_shifts": "The blank only adds HfO₂ to HfO₂, which should shift nothing, yet its vacuum step lies 0.21 ± 0.05 V from that of the stack with no layer, for an unknown cause. So the zero of these shifts is unsure by about that much, and those from the blank were mostly more negative than the measured ones.", "threshold_shift_of_all_cells_V": {"mean": -0.875, "standard_error": 0.082, "cells": 128, "mean_from_the_stack_with_no_layer": -0.662}, "r2SCAN": {"vacuum_step_hafnia_less_silica_eV": -1.954, "slab_gap_eV": 3.531, "highest_filled_state_shares": {"O": 0.95, "Si": 0.03, "Hf": 0.0, "Ra": 0.02}, "lowest_empty_state_shares": {"O": 0.51, "Si": 0.01, "Hf": 0.39, "Ra": 0.09}, "threshold_shift_V": 0.507, "largest_force_left_eV_per_angstrom": 0.117, "dopants": {"Ra": {"effective_coordination_number": 4.72, "oxygen_bond_angstrom": 2.732, "share_of_its_oxygens_on_Si": 0.6, "share_of_its_oxygens_on_Hf": 0.53}}, "Si_O_Si_bridges": 44, "oxygens_on_one_Si": 8, "O_O_bonds": 0}, "structure_from_the_learned_potentials": {"cell_angstrom": [10.5, 10.5, 28.0], "elements": "O Si O O O O Si O O O Si O O Si O O Si Si Si O O Si O O O Si Si O Si O O O Si O O Si Si O O Si O Si O Si O O O O Si Si O O Si O O Si O O Si O O O O O O O Si O O O Si O O O Hf O O O O O Hf O O Hf O O Hf O O O Hf O O O Hf O O O Hf O Hf O O O O O O O O O O O Hf O O Hf Hf Hf O O Hf O O Hf Hf Hf Hf Hf Hf Hf O O O Hf Hf Hf O O O O O O Hf O Ra Ra O O O O Ra Ra", "tags": "01001000101100110111010010110011010010011000100000010010000101110110111111221222111211221221211221211122211212222211212222212122211111112111121211111111", "positions_angstrom": [[7.891, 5.193, 6.212], [9.302, 1.844, 10.267], [6.822, 0.282, 7.942], [1.609, 0.13, 7.892], [1.762, 1.631, 10.188], [0.536, 1.276, 5.771], [8.693, 3.921, 6.876], [8.406, 7.182, 7.913], [3.752, 9.122, 11.925], [0.491, 7.145, 7.806], [8.917, 4.832, 9.949], [7.782, 1.719, 9.768], [2.058, 3.404, 5.262], [9.74, 7.282, 8.852], [10.017, 6.046, 9.897], [9.807, 8.579, 12.296], [4.563, 2.6, 8.151], [2.629, 8.28, 11.07], [3.115, 5.306, 11.573], [8.186, 7.07, 14.614], [5.439, 8.671, 7.645], [10.258, 9.4, 11.015], [3.94, 5.146, 5.123], [1.858, 6.798, 5.533], [5.451, 6.555, 9.382], [4.308, 0.776, 5.822], [8.273, 5.791, 15.522], [1.393, 9.316, 11.001], [6.03, 9.64, 8.796], [7.02, 7.79, 5.739], [3.704, 1.322, 11.814], [2.479, 3.749, 11.649], [7.302, 1.797, 8.208], [9.771, 8.716, 9.618], [4.41, 7.724, 5.378], [0.564, 7.515, 6.209], [6.631, 7.089, 10.375], [9.622, 7.086, 5.581], [4.414, 2.258, 5.073], [2.992, 2.429, 10.851], [9.687, 0.511, 11.21], [1.221, 1.483, 8.695], [6.127, 2.892, 8.248], [3.434, 6.524, 5.859], [1.462, 6.186, 17.225], [3.928, 3.719, 7.196], [5.436, 10.142, 5.465], [4.317, 1.161, 7.414], [8.194, 6.815, 6.333], [3.628, 3.622, 5.607], [8.135, 2.38, 6.924], [2.308, 6.832, 11.858], [0.884, 2.815, 6.191], [3.536, 6.479, 7.469], [10.122, 1.537, 8.912], [1.424, 10.497, 6.271], [8.848, 4.271, 8.437], [2.868, 0.084, 5.534], [5.616, 8.594, 6.028], [6.921, 4.859, 15.521], [0.703, 9.109, 5.952], [4.216, 5.288, 12.705], [9.389, 3.441, 10.783], [5.041, 10.35, 9.92], [10.112, 3.799, 6.103], [3.996, 2.725, 9.64], [3.889, 6.596, 9.029], [1.507, 2.741, 7.708], [5.779, 0.181, 12.608], [7.611, 5.708, 10.384], [4.657, 10.462, 11.514], [3.189, 7.962, 9.598], [3.057, 6.12, 19.285], [4.538, 1.009, 17.201], [10.067, 0.597, 21.397], [8.319, 9.98, 21.11], [4.698, 6.206, 17.258], [6.567, 9.658, 22.922], [8.318, 7.257, 20.918], [8.315, 2.007, 20.911], [6.304, 4.946, 17.493], [1.486, 8.836, 17.146], [4.678, 3.687, 17.128], [4.816, 8.511, 22.499], [4.724, 8.949, 17.249], [6.492, 0.851, 19.155], [1.316, 8.513, 22.503], [1.315, 4.734, 21.113], [3.051, 8.663, 19.174], [4.816, 9.981, 21.108], [8.316, 3.258, 22.497], [9.826, 3.34, 18.531], [8.317, 4.732, 21.111], [8.269, 6.013, 17.243], [8.293, 7.558, 18.764], [3.068, 1.966, 22.866], [3.071, 7.217, 22.875], [3.277, 5.408, 9.955], [6.566, 5.846, 21.402], [3.083, 3.369, 19.11], [6.578, 10.069, 17.344], [6.736, 3.318, 18.569], [4.814, 4.733, 21.111], [6.563, 7.218, 22.87], [6.565, 1.966, 22.864], [9.714, 5.029, 15.501], [6.344, 7.434, 11.893], [4.812, 7.258, 20.915], [8.216, 8.823, 17.152], [4.814, 2.007, 20.911], [10.063, 1.964, 22.87], [1.316, 9.982, 21.11], [3.066, 0.597, 21.396], [1.313, 7.26, 20.92], [6.317, 10.425, 15.448], [8.332, 1.998, 18.831], [8.318, 8.51, 22.501], [10.341, 4.939, 17.447], [3.065, 9.659, 22.923], [1.313, 2.009, 20.913], [4.815, 3.258, 22.497], [10.068, 9.657, 22.926], [10.064, 7.215, 22.879], [1.319, 7.556, 18.795], [10.066, 5.848, 21.405], [1.274, 2.19, 18.75], [1.314, 3.26, 22.499], [6.568, 0.595, 21.395], [3.065, 5.848, 21.403], [3.035, 10.075, 17.712], [8.377, 0.88, 17.208], [1.446, 3.674, 17.223], [3.041, 0.881, 19.278], [3.065, 4.84, 17.74], [4.816, 7.588, 18.825], [4.806, 2.229, 18.752], [6.565, 4.406, 22.924], [6.523, 6.088, 19.195], [6.561, 8.615, 19.011], [10.121, 6.092, 19.16], [10.104, 0.892, 19.255], [10.066, 4.405, 22.927], [10.091, 10.025, 17.198], [3.064, 4.406, 22.926], [4.9, 1.848, 14.611], [5.346, 7.068, 14.029], [6.952, 8.602, 9.704], [10.067, 8.624, 18.836], [1.366, 0.858, 17.269], [10.103, 9.728, 15.307], [0.548, 7.605, 14.359], [8.016, 9.832, 13.558]]}, "structure_after_r2SCAN": {"cell_angstrom": [10.5, 10.5, 28.0], "elements": "O Si O O O O Si O O O Si O O Si O O Si Si Si O O Si O O O Si Si O Si O O O Si O O Si Si O O Si O Si O Si O O O O Si Si O O Si O O Si O O Si O O O O O O O Si O O O Si O O O Hf O O O O O Hf O O Hf O O Hf O O O Hf O O O Hf O O O Hf O Hf O O O O O O O O O O O Hf O O Hf Hf Hf O O Hf O O Hf Hf Hf Hf Hf Hf Hf O O O Hf Hf Hf O O O O O O Hf O Ra Ra O O O O Ra Ra", "tags": "01001000101100110111010010110011010010011000100000010010000101110110111111221222111211221221211221211122211212222211212222212122211111112111121211111111", "positions_angstrom": [[7.891, 5.193, 6.212], [9.312, 1.834, 10.259], [6.822, 0.282, 7.942], [1.609, 0.13, 7.892], [1.739, 1.619, 10.187], [0.536, 1.276, 5.771], [8.693, 3.921, 6.876], [8.406, 7.182, 7.913], [3.78, 9.194, 11.91], [0.491, 7.145, 7.806], [8.91, 4.832, 9.948], [7.79, 1.733, 9.757], [2.058, 3.404, 5.262], [9.74, 7.282, 8.852], [10.014, 6.048, 9.902], [9.829, 8.491, 12.174], [4.563, 2.6, 8.151], [2.664, 8.314, 11.072], [3.097, 5.294, 11.552], [7.785, 6.642, 14.435], [5.439, 8.671, 7.645], [10.284, 9.399, 10.968], [3.94, 5.146, 5.123], [1.858, 6.798, 5.533], [5.476, 6.515, 9.329], [4.308, 0.776, 5.822], [7.832, 5.35, 15.313], [1.418, 9.327, 10.952], [6.03, 9.64, 8.796], [7.02, 7.79, 5.739], [3.651, 1.368, 11.81], [2.347, 3.783, 11.562], [7.302, 1.797, 8.208], [9.781, 8.742, 9.557], [4.41, 7.724, 5.378], [0.564, 7.515, 6.209], [6.593, 7.071, 10.377], [9.622, 7.086, 5.581], [4.414, 2.258, 5.073], [2.943, 2.461, 10.832], [9.706, 0.494, 11.174], [1.221, 1.483, 8.695], [6.127, 2.892, 8.248], [3.434, 6.524, 5.859], [0.985, 5.79, 16.996], [3.928, 3.719, 7.196], [5.436, 10.142, 5.465], [4.317, 1.161, 7.414], [8.194, 6.815, 6.333], [3.628, 3.622, 5.607], [8.135, 2.38, 6.924], [2.371, 6.867, 11.885], [0.884, 2.815, 6.191], [3.536, 6.479, 7.469], [10.117, 1.562, 8.888], [1.424, 10.497, 6.271], [8.848, 4.271, 8.437], [2.868, 0.084, 5.534], [5.616, 8.594, 6.028], [6.499, 4.388, 15.333], [0.703, 9.109, 5.952], [4.163, 5.138, 12.7], [9.376, 3.441, 10.787], [4.987, 10.375, 9.843], [10.112, 3.799, 6.103], [3.974, 2.734, 9.634], [3.906, 6.598, 9.02], [1.507, 2.741, 7.708], [5.854, 0.371, 12.382], [7.617, 5.719, 10.396], [4.641, 10.545, 11.436], [3.244, 7.969, 9.612], [2.585, 5.736, 19.064], [4.156, 0.596, 17.004], [9.591, 0.218, 21.175], [7.844, 9.601, 20.888], [4.24, 5.811, 17.031], [6.092, 9.279, 22.7], [7.842, 6.878, 20.696], [7.839, 1.628, 20.689], [5.845, 4.557, 17.282], [1.05, 8.444, 16.952], [4.218, 3.295, 16.937], [4.34, 8.132, 22.277], [4.236, 8.528, 17.009], [6.037, 0.467, 18.971], [0.84, 8.134, 22.281], [0.84, 4.355, 20.891], [2.594, 8.292, 18.966], [4.34, 9.602, 20.886], [7.84, 2.879, 22.275], [9.358, 2.934, 18.317], [7.841, 4.353, 20.889], [7.804, 5.625, 17.028], [7.822, 7.172, 18.539], [2.592, 1.587, 22.644], [2.595, 6.838, 22.653], [3.283, 5.422, 9.946], [6.091, 5.467, 21.18], [2.616, 2.984, 18.902], [6.092, 9.678, 17.087], [6.28, 2.919, 18.333], [4.338, 4.354, 20.89], [6.087, 6.839, 22.648], [6.09, 1.587, 22.643], [9.26, 4.564, 15.309], [6.242, 7.415, 11.879], [4.337, 6.879, 20.693], [7.75, 8.434, 16.965], [4.338, 1.628, 20.689], [9.587, 1.586, 22.648], [0.84, 9.603, 20.888], [2.59, 0.218, 21.174], [0.837, 6.881, 20.698], [5.863, 9.906, 15.206], [7.86, 1.594, 18.608], [7.842, 8.131, 22.279], [9.873, 4.537, 17.241], [2.589, 9.28, 22.701], [0.837, 1.63, 20.691], [4.339, 2.879, 22.275], [9.592, 9.278, 22.704], [9.588, 6.836, 22.657], [0.862, 7.171, 18.56], [9.59, 5.469, 21.183], [0.793, 1.803, 18.528], [0.839, 2.881, 22.277], [6.092, 0.216, 21.173], [2.589, 5.469, 21.182], [2.583, 9.694, 17.488], [7.897, 0.504, 16.972], [0.976, 3.279, 17.032], [2.583, 0.497, 19.056], [2.597, 4.438, 17.528], [4.341, 7.196, 18.59], [4.351, 1.835, 18.524], [6.09, 4.027, 22.702], [6.05, 5.689, 18.986], [6.071, 8.214, 18.784], [9.653, 5.694, 18.953], [9.62, 0.5, 19.057], [9.59, 4.026, 22.705], [9.615, 9.622, 16.979], [2.588, 4.027, 22.704], [4.957, 1.83, 14.386], [4.998, 7.128, 14.03], [6.928, 8.602, 9.72], [9.609, 8.214, 18.625], [0.884, 0.47, 17.079], [9.722, 9.287, 15.145], [0.149, 7.099, 14.132], [7.742, 9.418, 13.329]]}, "run_times": ["melt and quench of 2 cells with the learned potential PET-MAD, 64 runs (152 atoms): 1,861 to 4,522 s each on 4 vCPUs (AMD EPYC, Intel Xeon).", "r²SCAN relaxation, 128 runs (152 atoms): 225 to 1,373 s each on 16 vCPUs (AMD EPYC, Intel Xeon).", "HSE06 single point, 4 runs (152 atoms): 377 to 443 s each on 16 vCPUs (AMD EPYC)."]}